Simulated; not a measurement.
{"material": "amorphous B₅₂C₃₈N₁₀ at 2.964 g/cm³", "family": "covalent amorphous films", "design": {"base": "B", "second": "C", "second_percent": 38, "third": "N", "third_percent": 10, "fourth": null, "fourth_percent": 0, "packing": 98}, "nominal_atomic_percent": {"B": 52.0, "C": 38.0, "N": 10.0}, "method": "One cell of this glass, which learned potentials quenched from the melt and DFT then relaxed. One cell's values scatter about the glass's. Springs hindered gas molecules from forming while it was hot, and where there is Si they also hinder any O from bonding to C or H. The density is an input. So fast a quench leaves far more dangling bonds than a real film has, and the composition may really crystallise or unmix. VASP then calculated the cells in r²SCAN+rVV10 at one k-point, without spin. A cell counts as relaxed if no force is over 0.15 eV/Å. A learned potential proposes how the ions follow a strain or a field, and directions in which it slides are pinned. That can leave one cell's modulus a fifth too high. The moduli are Voigt's averages, an upper bound. Neighbours are counted within 0.4 Å of the sum of their covalent radii but not across four-membered rings, and their means are over the atoms other than hydrogen. The mean bond length averages each kind of bond's median, and leaves out bonds to hydrogen. The formation energy is from the elements' crystals and molecules, whose runs had their own cutoff and k-meshes, with no correction. The electrons' responses are plain r²SCAN's. The spectrum is of independent electrons on a finer mesh, with the empty bands raised by HSE06's shift. The index is at 633 nm, from ε∞ in a finite field, with that spectrum's dispersion. A defect's absorption can pull a cell's index below √ε∞.", "check_against_measurements": {"summary": "Against measurements on deposited films, at their measured densities, this method's mean error, and its root-mean-square error in a change, were: Young's modulus 15% high and 31% (9 cases, and 4 with no value); index 31% high and 76% (10 cases, and 7 with no value); dielectric constant κ 4% low and 23% (13 cases, and 1 with no value). Over amorphous materials of all sorts, they were 1% high and 2% for 50 bond lengths, and 1% high and 13% for 53 coordination numbers. The index did no better than predicting no change. No formation energy or thermal conductivity was compared.", "properties": {"Young's modulus": {"bar": "missed, with an error in a change of 31%, against a bar of 22% and 143% for predicting no change", "least_change_taken_as_resolved": "37%"}, "dielectric constant κ": {"bar": "missed, with an error in a change of 23%, against a bar of 15% and 40% for predicting no change", "least_change_taken_as_resolved": "27%"}, "mean bond length": {"bar": "missed, with an error in a change of 2.7% among films, against a bar of 2% and 22% for predicting no change", "least_change_taken_as_resolved": "4%"}, "mean coordination number": {"bar": "missed, with an error in a change of 13% (15% among films), against a bar of 10% and 69% for predicting no change", "least_change_taken_as_resolved": "17%"}}, "failed": {"refractive index": "an error in a change of 76%, against a bar of 3.5% and 18% for predicting no change"}}, "atoms_in_the_cell": {"B": 52, "C": 38, "N": 10}, "density_g_per_cm3": 2.964, "youngs_modulus_gpa": 485.576, "mean_coordination": 4.28, "mean_bond_length_angstrom": 1.607, "formation_energy_ev_per_atom": 0.189, "pressure_gpa": 22.333, "bulk_modulus_gpa": 312.032, "shear_modulus_gpa": 195.696, "hse06_gap_between_levels_at_gamma_ev": 1.121, "failures": ["It gave no response to a field. Its ε∞ was very uneven or far too large, as a level in the gap can make it, and is left out."], "structure_from_the_learned_potential": {"cubic_cell_side_angstrom": 8.658, "positions_angstrom": {"B": [[7.077, 3.839, 1.316], [1.335, 7.738, 6.748], [0.085, 7.832, 3.306], [2.544, 0.706, 8.353], [3.407, 1.019, 2.302], [4.524, 3.257, 1.885], [2.481, 5.475, 6.914], [4.462, 6.696, 7.72], [3.6, 5.116, 2.902], [5.072, 3.981, 6.031], [4.53, 1.506, 6.402], [7.882, 4.778, 7.84], [1.109, 0.707, 1.544], [8.648, 4.95, 5.23], [0.65, 6.273, 2.4], [2.061, 4.558, 1.111], [6.443, 4.86, 3.072], [4.16, 0.404, 7.645], [6.698, 4.548, 4.9], [0.584, 2.068, 3.925], [1.375, 3.949, 7.166], [5.471, 8.645, 2.536], [3.527, 2.716, 4.162], [3.476, 7.444, 5.591], [1.138, 1.278, 6.991], [8.587, 5.845, 0.686], [2.93, 1.723, 7.108], [2.358, 6.881, 0.383], [6.382, 5.566, 7.566], [6.831, 7.614, 8.132], [6.867, 2.596, 7.401], [0.427, 2.583, 0.488], [6.206, 7.048, 4.033], [0.284, 2.01, 5.61], [5.818, 2.206, 3.035], [7.853, 1.475, 2.348], [5.432, 6.362, 1.347], [8.076, 6.391, 7.879], [7.795, 7.097, 1.943], [5.398, 0.814, 4.924], [6.484, 2.916, 5.448], [2.414, 4.155, 5.802], [7.971, 4.483, 3.684], [1.623, 0.723, 4.341], [1.552, 3.739, 3.546], [6.186, 0.989, 0.547], [7.776, 5.442, 2.22], [5.429, 0.113, 6.49], [2.789, 2.578, 0.082], [7.947, 8.451, 5.785], [1.538, 6.113, 4.736], [5.28, 3.469, 8.097]], "C": [[1.912, 2.562, 6.131], [0.036, 6.888, 6.668], [3.293, 5.81, 8.078], [0.428, 0.708, 2.964], [0.503, 8.548, 0.331], [2.794, 0.185, 3.475], [7.915, 2.944, 6.266], [2.744, 7.476, 2.993], [0.073, 1.26, 8.283], [8.057, 7.524, 0.453], [1.705, 8.05, 8.241], [1.524, 3.526, 0.008], [2.279, 6.649, 5.943], [0.075, 3.292, 3.095], [5.875, 5.31, 6.08], [4.085, 3.462, 0.421], [5.383, 2.703, 6.752], [6.455, 1.018, 2.066], [5.892, 3.655, 2.362], [7.703, 7.476, 4.539], [3.754, 7.964, 4.17], [5.706, 6.658, 8.53], [2.134, 2.233, 4.627], [4.062, 5.802, 1.636], [8.348, 6.484, 5.403], [6.904, 0.06, 6.989], [3.888, 4.014, 5.066], [7.221, 1.196, 7.998], [8.266, 2.86, 1.756], [6.704, 3.994, 8.413], [1.476, 6.869, 3.459], [5.415, 5.898, 4.818], [4.357, 8.474, 1.515], [3.524, 4.931, 0.538], [4.267, 5.174, 4.282], [0.746, 0.412, 5.717], [6.463, 6.441, 2.491], [3.385, 7.255, 1.622]], "N": [[1.327, 5.922, 1.087], [4.38, 7.731, 6.706], [4.863, 0.433, 0.3], [1.441, 4.628, 4.762], [8.587, 4.208, 6.628], [2.492, 4.234, 2.56], [4.152, 2.215, 2.881], [5.161, 8.326, 3.934], [6.187, 1.89, 4.457], [2.419, 1.32, 1.136]]}}, "structure_relaxed_by_dft": {"cubic_cell_side_angstrom": 8.658, "positions_angstrom": {"B": [[7.09, 3.792, 1.303], [1.271, 7.877, 6.681], [0.119, 7.795, 3.31], [2.6, 0.782, 8.501], [3.435, 1.011, 2.355], [4.533, 3.258, 1.897], [2.454, 5.505, 6.923], [4.455, 6.692, 7.72], [3.631, 5.168, 2.905], [5.065, 3.986, 6.027], [4.589, 1.472, 6.408], [7.889, 4.742, 7.804], [1.089, 0.663, 1.595], [8.65, 4.909, 5.266], [0.714, 6.271, 2.366], [2.115, 4.596, 1.109], [6.42, 4.868, 3.141], [4.229, 0.368, 7.595], [6.814, 4.48, 4.898], [0.561, 2.098, 3.936], [1.43, 3.896, 7.183], [5.452, 8.635, 2.524], [3.483, 2.759, 4.163], [3.45, 7.431, 5.576], [0.681, 1.661, 6.813], [8.603, 5.844, 0.71], [3.028, 1.739, 7.183], [2.377, 6.954, 0.354], [6.411, 5.563, 7.534], [6.835, 7.618, 8.133], [6.854, 2.594, 7.465], [0.371, 2.601, 0.473], [6.186, 7.026, 4.008], [8.466, 1.778, 5.319], [5.811, 2.193, 3.025], [7.848, 1.436, 2.317], [5.494, 6.302, 1.317], [8.106, 6.343, 7.878], [7.812, 7.151, 1.96], [5.458, 0.746, 4.879], [6.575, 2.861, 5.46], [2.423, 4.104, 5.801], [8.001, 4.454, 3.65], [1.611, 0.757, 4.349], [1.558, 3.81, 3.495], [6.136, 0.976, 0.551], [7.796, 5.458, 2.24], [5.44, 0.069, 6.473], [2.7, 2.576, 0.26], [7.874, 8.5, 5.757], [1.689, 6.078, 4.674], [5.283, 3.448, 8.116]], "C": [[2.019, 2.522, 6.265], [0.097, 6.866, 6.669], [3.297, 5.822, 8.07], [0.421, 0.687, 2.983], [0.515, 8.623, 0.308], [2.783, 0.205, 3.514], [7.983, 2.823, 6.371], [2.756, 7.496, 2.998], [0.009, 1.315, 8.254], [8.082, 7.535, 0.423], [1.743, 8.173, 8.173], [1.49, 3.543, 0.043], [2.221, 6.663, 5.939], [0.159, 3.309, 3.055], [5.918, 5.28, 6.033], [4.077, 3.429, 0.425], [5.379, 2.709, 6.742], [6.435, 1.01, 2.055], [5.913, 3.663, 2.373], [7.644, 7.441, 4.626], [3.738, 7.957, 4.169], [5.729, 6.62, 8.49], [2.16, 2.207, 4.71], [4.105, 5.839, 1.636], [8.293, 6.439, 5.42], [6.898, 0.058, 6.975], [3.881, 4.034, 5.084], [7.151, 1.182, 8.039], [8.278, 2.822, 1.757], [6.731, 3.938, 8.424], [1.494, 6.858, 3.446], [5.408, 5.899, 4.801], [4.323, 8.483, 1.541], [3.535, 4.94, 0.536], [4.236, 5.235, 4.303], [0.702, 0.465, 5.705], [6.49, 6.446, 2.47], [3.385, 7.266, 1.621]], "N": [[1.349, 5.965, 1.047], [4.354, 7.723, 6.695], [4.803, 0.408, 0.286], [1.443, 4.633, 4.75], [8.626, 4.149, 6.618], [2.545, 4.276, 2.557], [4.161, 2.218, 2.919], [5.169, 8.271, 3.924], [6.239, 1.831, 4.467], [2.396, 1.338, 1.226]]}}, "run_times": ["melt and quenches on learned NEPs in LAMMPS, and an anneal on PET-MAD-S 1.6, 6 runs (100 atoms): 5,242 to 8,051 s each on 4 vCPUs (AMD EPYC).", "r²SCAN+rVV10 relaxation in VASP, 6 runs (100 atoms): 359 to 1,328 s each on 16 vCPUs (AMD EPYC, Intel Xeon).", "r²SCAN response to a field in VASP, 4 runs (100 atoms): 748 to 1,173 s each on 16 vCPUs (AMD EPYC).", "r²SCAN+rVV10 force constants in VASP, 4 runs (100 atoms): 260 to 671 s each on 16 vCPUs (AMD EPYC, Intel Xeon).", "r²SCAN+rVV10 elastic constants in VASP, 5 runs (100 atoms): 469 to 973 s each on 16 vCPUs (AMD EPYC, Intel Xeon).", "HSE06 levels in VASP, 4 runs (100 atoms): 47 to 132 s each on 16 vCPUs (AMD EPYC, Intel Xeon).", "r²SCAN optical spectrum in VASP, 4 runs (100 atoms): 125 to 212 s each on 16 vCPUs (AMD EPYC, Intel Xeon).", "r²SCAN+rVV10 elastic constants in VASP, with no result: 362 s on 16 vCPUs (Intel Xeon)."]}